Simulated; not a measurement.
{"formula": "SnTc(PO4)2", "space_group": "C2/m", "property": "relaxed structure and formation energy", "method": {"name": "r²SCAN", "program": "dft", "known_error": "On oxides and halides in our tests, it missed measured formation enthalpies by 0.07 eV per atom and volumes by 1% on average. Its competing phases and elements may have used any of our builds. Put on one zero, their energies agreed within 0.13 meV per atom in nine of ten, but about one magnetic run in fifty ended in another state."}, "notes": ["A learned potential took the relaxation's first steps, and DFT finished it. No distortion of lower symmetry was looked for, except any that an order of spins or orbitals brings, so the crystal may be unstable against one.", "The values with spin–orbit coupling rest on a further run, with no atom moved and the spins started along c. All the others leave it out.", "The hull is built from a list of measured and predicted phases of these elements, in the same method. Most of those were relaxed by a learned potential and then loosely by DFT, which in a few left the potential's cell as it was.", "In our tests the cohesive energies of 22 transition metals missed by 0.4 eV per atom on average, and a compound carries its elements' errors in proportion.", "The density takes Tc's mass number as 98.", "A label such as O1 counts that element's sites, in the structure's order.", "Through its 6 O, Sn shares edges with 2 Tc, and corners with 6 P. Through its 6 O, Tc shares edges with 2 Sn, and corners with 6 P. Through its 4 O, P shares corners with 3 Sn and 3 Tc.", "Our list of phases has no other structure of this formula, so none was compared.", "Technetium has no stable isotope, so this crystal is radioactive.", "Its gap is called direct or indirect in the zone of the magnetic cell, which is twice as large as the crystal's primitive cell and folds its bands.", "r²SCAN can choose the wrong magnetic order, or give one to a crystal that really has none."], "caution": "Some of these results are doubtful; see the notes after them.", "values": {"formation_energy_eV_per_atom": -2.017, "energy_above_hull_meV_per_atom": 56, "cohesive_energy_eV_per_atom": 5.27, "band_gap_eV": 1.85, "gap_is_direct": false, "least_direct_gap_eV": 1.92, "density_g_per_cm3": 4.32, "volume_Å3_per_atom": 13.04, "magnetic_order": "antiferromagnetic", "kind_of_order_is_decided_in_this_method": true, "net_moment_μB_per_formula_unit": 0.0, "formation_energy_with_spin_orbit_eV_per_atom": -2.013, "band_gap_with_spin_orbit_eV": 1.83, "dimensions_of_bonding": 3, "is_polar": false, "nearest_neighbours_Å": {"P–O": 1.51, "Tc–O": 1.96, "Sn–O": 2.48}, "neighbours": {"Sn": "6 O (2 at 2.48 and 4 at 2.61 Å)", "Tc": "6 O (2 at 1.96 and 4 at 2.02 Å) [TcO₆ octahedron, angles 85 to 95°]", "P": "4 O (1 at 1.51, 1 at 1.53 and 2 at 1.57 Å)", "O1": "1 P at 1.53 Å and 1 Tc at 1.96 Å (P–O–Tc 140°)", "O2": "1 P at 1.51 Å and 1 Sn at 2.48 Å (P–O–Sn 131°)", "O3": "1 P at 1.57 Å, 1 Tc at 2.02 Å (P–O–Tc 133°) and 1 Sn at 2.61 Å"}, "shortest_distances_of_other_pairs_Å": {"Sn–Tc": 3.7}, "lowest_mixture_of_other_formulas": [{"formula": "SnP2O7", "space_group": "P-1", "share_of_atoms": 0.833, "formation_energy_eV_per_atom": -2.238, "structure_is_from": "the Materials Project"}, {"formula": "TcO2", "space_group": "P2_1/c", "share_of_atoms": 0.125, "formation_energy_eV_per_atom": -1.667, "structure_is_from": "the Materials Project"}, {"formula": "Tc", "share_of_atoms": 0.042}], "energy_above_that_mixture_meV_per_atom": 56}, "structure": {"cell": {"a": 8.061, "b": 5.249, "c": 7.397, "beta": 91.91}, "sites": [["Sn", "2a", 0, 0, 0], ["Tc", "2c", 0, 0, 0.5], ["P", "4i", 0.3628, 0, 0.7171], ["O", "4i", 0.24, 0, 0.5553], ["O", "4i", 0.292, 0, 0.9029], ["O", "8j", 0.0246, 0.259, 0.3012]], "relaxed_in": "r²SCAN", "before_relaxation": {"source": "a calculated one from the Alexandria database", "space_group": "C2/m", "cell": {"a": 8.228, "b": 5.293, "c": 7.48, "beta": 91.15}, "sites": [["Sn", "2a", 0, 0, 0], ["Tc", "2c", 0, 0, 0.5], ["P", "4i", 0.3579, 0, 0.718], ["O", "4i", 0.2362, 0, 0.559], ["O", "4i", 0.2881, 0, 0.9044], ["O", "8j", 0.0304, 0.2591, 0.3012]]}}, "notes_on_the_results": {"notes": ["The formation energy is relative to grey Sn, hcp Tc, black P (measured enthalpies usually start from red P or else from white P, which lies higher) and O₂ molecules.", "Without a U, the gap in r²SCAN of a compound with moments on an open d shell can be several times too narrow."]}, "run_times": {"relaxation_and_ground_state": ["The learned potential PET-MAD, first guess at the structure, which DFT may not use (12 atoms): 9 s on 4 vCPUs (AMD EPYC).", "r²SCAN single point, 10 runs: from 7 s (12 atoms, 48 k-points, light settings) to 22 s (24 atoms, 25 k-points, spin-polarised, light settings) on 4 vCPUs (Intel Xeon), summing to 2.3 min.", "r²SCAN single point, 4 runs (spin-polarised): from 3 s (24 atoms, 24 k-points, light settings) to 28 s (24 atoms, 128 k-points) on 16 vCPUs, summing to 49 s.", "r²SCAN relaxation (12 atoms, 64 k-points, spin-polarised, 8 steps): 6 s on 16 vCPUs (AMD EPYC).", "r²SCAN single point with band energies, 4 runs (24 atoms, spin-polarised): from 12 s (24 k-points, bands at 13 k-points) to 72 s (128 k-points, bands at 45 k-points) on 16 vCPUs (Intel Xeon), summing to 3.0 min.", "r²SCAN+SOC single point with band energies (24 atoms, 24 k-points, bands at 13 k-points): 41 s on 16 vCPUs (Intel Xeon).", "Together these used 84 vCPU-minutes."]}}